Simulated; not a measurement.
{"formula": "Ta4AuC2S", "space_group": "P-6m2", "property": "Mössbauer parameters", "of": {"nucleus": "197Au"}, "method": {"name": "r²SCAN", "program": "dft", "known_error": "Those of linear gold(I) were 11 to 38% too small, and those of square-planar gold(III) up to 1.9 mm/s off, most of all where the measured one is near zero."}, "notes": ["Spin–orbit coupling is left out, which can move the gradients at and beside Ta and Au. In our tests it moved some heavy elements' by next to nothing, and Bi's in Bi₂Se₃ by over half.", "The line was fitted to shifts from −1.47 to +2.45 mm/s, so one outside that range may be further off."], "values": {"sites": {"Au": {"isomer_shift_mm_per_s": null, "quadrupole_splitting_mm_per_s": -4.62, "Vzz_1e21_V_per_m2": -43.5, "asymmetry": 0, "Vzz_axis": "along c"}}}, "structure": {"cell": {"a": 3.247, "c": 12.411}, "sites": [["Ta", "2g", 0, 0, 0.3578], ["Ta", "2h", "1/3", "2/3", 0.1765], ["Au", "1a", 0, 0, 0], ["C", "2i", "2/3", "1/3", 0.264], ["S", "1d", "1/3", "2/3", 0.5]], "relaxed_in": "r²SCAN", "starting_structure": "a calculated one from the Open Quantum Materials Database"}, "ground_state": {"method": "r²SCAN", "program": "dft", "energy_above_hull_meV_per_atom": 70, "magnetic_order": "none"}, "notes_on_the_results": {"notes": ["The parameters are for atoms at rest. Velocities are for the γ ray of 77.3 keV. The splitting has the sign of eQVzz, for the ground level's tabulated quadrupole moment Q of +547 mb (Stone, IAEA, INDC(NDS)-0833, 2021).", "At Au the isomer shift comes out as +4.86 mm/s.", "By Löwdin's projections in the DFT code, Au's d orbitals hold 9.54 electrons, and dxy + dx²−y² − (dxz + dyz)/2 − dz² is +0.09, with z along the axis of Vzz. These counts move charge from anions to cations, so they compare only between sites with like neighbours, and to about 0.03 electron. A positive imbalance makes Vzz more positive, but uneven p orbitals, which aren't counted, often outweigh it.", "The isomer shift is against a source in Pt, from the density at the nucleus by a straight line that is fitted to the measured shifts of 12 sites. It misses those by nearly a fifth of their range, so the shift isn't given as a value."]}, "run_times": {"this_property": ["r²SCAN single point with electric field gradients (8 atoms, 4,375 k-points): 2.0 min on 4 vCPUs (Intel Xeon).", "r²SCAN single point with electric field gradients on a coarser k-mesh as a check (8 atoms, 2,000 k-points): 31 s on 4 vCPUs (Intel Xeon).", "r²SCAN single point (8 atoms, 900 k-points): 23 s on 4 vCPUs (Intel Xeon).", "Together these used 12 vCPU-minutes."]}}